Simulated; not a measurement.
{"formula": "Sb6O13", "space_group": "P2_1/m", "property": "electric field gradients and quadrupole couplings", "method": {"name": "r²SCAN", "program": "dft", "known_error": "In our tests on 74 crystals, 83 quadrupole couplings of various elements lay typically 10% from the measured ones, and within 25% four times in five, though small ones can be far off."}, "notes": ["The gradients are for atoms at rest. Vzz is the tensor's principal value of largest size. A coupling is the size of eQVzz/h, for the isotope's tabulated quadrupole moment Q (Stone, IAEA, INDC(NDS)-0833, 2021). A site's number counts its element's sites in the structure's order.", "Spin–orbit coupling is left out, which can move the gradients at and beside Sb. In our tests it moved some heavy elements' by next to nothing, and Bi's in Bi₂Se₃ by over half.", "The remaining notes are on the crystal's structure and ground state.", "The gap in r²SCAN is typically 20 to 30% too narrow, by our tests."], "caution": "Some of these results are doubtful; see the notes after them.", "values": {"sites": {"Sb1": {"Vzz_1e21_V_per_m2": -9.36, "asymmetry": 0.75, "Vzz_axis": "towards a neighbouring O", "isotope": "121Sb", "quadrupole_coupling_size_MHz": 123, "highest_NQR_line_MHz": 33.9}, "Sb2": {"Vzz_1e21_V_per_m2": 6.92, "asymmetry": 0.8, "Vzz_axis": "at 79° to its shortest bond (to O)", "isotope": "121Sb", "quadrupole_coupling_size_MHz": 90.9, "highest_NQR_line_MHz": 24.8}, "Sb3": {"Vzz_1e21_V_per_m2": -17.2, "asymmetry": 0.56, "Vzz_axis": "towards a neighbouring O", "isotope": "121Sb", "quadrupole_coupling_size_MHz": 225, "highest_NQR_line_MHz": 64.1}, "Sb4": {"Vzz_1e21_V_per_m2": -41.7, "asymmetry": 0.4, "Vzz_axis": "at 19° to its shortest bond (to O)", "isotope": "121Sb", "quadrupole_coupling_size_MHz": 548, "highest_NQR_line_MHz": 160}, "Sb5": {"Vzz_1e21_V_per_m2": 5.49, "asymmetry": 0.49, "Vzz_axis": "towards a neighbouring O", "isotope": "121Sb", "quadrupole_coupling_size_MHz": 72.1, "highest_NQR_line_MHz": 20.7}, "Sb6": {"Vzz_1e21_V_per_m2": -5.03, "asymmetry": 0.75, "Vzz_axis": "at 15° to its shortest bond (to O)", "isotope": "121Sb", "quadrupole_coupling_size_MHz": 66.1, "highest_NQR_line_MHz": 18.2}, "O1": {"Vzz_1e21_V_per_m2": -11.4, "asymmetry": 0.18, "isotope": "17O", "quadrupole_coupling_size_MHz": 7.08, "highest_NQR_line_MHz": 2.11}, "O2": {"Vzz_1e21_V_per_m2": -8.7, "asymmetry": 0.95, "isotope": "17O", "quadrupole_coupling_size_MHz": 5.39, "highest_NQR_line_MHz": 1.44}, "O3": {"Vzz_1e21_V_per_m2": 13.5, "asymmetry": 0.47, "isotope": "17O", "quadrupole_coupling_size_MHz": 8.34, "highest_NQR_line_MHz": 2.41}, "O4": {"Vzz_1e21_V_per_m2": 12.8, "asymmetry": 0.59, "isotope": "17O", "quadrupole_coupling_size_MHz": 7.95, "highest_NQR_line_MHz": 2.25}, "O5": {"Vzz_1e21_V_per_m2": -6.14, "asymmetry": 0.87, "isotope": "17O", "quadrupole_coupling_size_MHz": 3.8, "highest_NQR_line_MHz": 1.03}, "O6": {"Vzz_1e21_V_per_m2": 13.7, "asymmetry": 0.54, "isotope": "17O", "quadrupole_coupling_size_MHz": 8.47, "highest_NQR_line_MHz": 2.42}, "O7": {"Vzz_1e21_V_per_m2": -10.8, "asymmetry": 0.75, "isotope": "17O", "quadrupole_coupling_size_MHz": 6.67, "highest_NQR_line_MHz": 1.84}, "O8": {"Vzz_1e21_V_per_m2": -11.4, "asymmetry": 0.68, "isotope": "17O", "quadrupole_coupling_size_MHz": 7.04, "highest_NQR_line_MHz": 1.97}, "O9": {"Vzz_1e21_V_per_m2": 8.23, "asymmetry": 0.74, "isotope": "17O", "quadrupole_coupling_size_MHz": 5.09, "highest_NQR_line_MHz": 1.41}}}, "structure": {"cell": {"a": 7.317, "b": 7.338, "c": 10.212, "beta": 91.02}, "sites": [["Sb", "2a", 0, 0, 0], ["Sb", "2b", 0.5, 0, 0], ["Sb", "2c", 0, 0, 0.5], ["Sb", "2e", 0.2362, 0.25, 0.2757], ["Sb", "2e", 0.247, 0.25, 0.7475], ["Sb", "2e", 0.7386, 0.25, 0.7467], ["O", "2e", 0.0224, 0.25, 0.4199], ["O", "2e", 0.0519, 0.25, 0.1334], ["O", "2e", 0.4931, 0.25, 0.6842], ["O", "2e", 0.5047, 0.25, 0.0685], ["O", "2e", 0.9909, 0.25, 0.8336], ["O", "4f", 0.1853, 0.0534, 0.6287], ["O", "4f", 0.1917, 0.5486, 0.3689], ["O", "4f", 0.2862, 0.0586, 0.8848], ["O", "4f", 0.3017, 0.55, 0.1265]], "relaxed_in": "r²SCAN", "starting_structure": "a calculated one from the Materials Project"}, "ground_state": {"method": "r²SCAN", "program": "dft", "energy_above_hull_meV_per_atom": 56, "magnetic_order": "none"}, "notes_on_the_results": {"notes": ["By Löwdin's projections, Sb1's p orbital along the axis of Vzz holds 0.54 electrons, and the two across it 0.50 each on average; Sb3's p orbital along the axis of Vzz holds 0.59 electrons, and the two across it 0.57 each on average; Sb4's p orbital along the axis of Vzz holds 0.69 electrons, and the two across it 0.49 each on average. These counts move charge from anions to cations, so they compare only between sites with like neighbours, and to about 0.03 electron. In our tests an imbalance of under 0.2 electron followed the gradient poorly.", "Where the asymmetry is near 1, Vzz's sign and axis say little."]}, "run_times": {"this_property": ["r²SCAN single point with electric field gradients (38 atoms, 72 k-points): 27 s on 16 vCPUs (Intel Xeon).", "r²SCAN single point (38 atoms, 72 k-points): 21 s on 16 vCPUs (AMD EPYC).", "Together these used 13 vCPU-minutes."]}}